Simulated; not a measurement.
{"formula": "Sr3In2P4", "space_group": "Pnnm", "property": "point defect", "of": {"defect": "V on In's site"}, "method": {"name": "HSE06 supercell at one k-point, with the atoms held where r²SCAN+rVV10 left them after a search in PBEsol, and corrected for its size", "program": "VASP 6.6.1, with our DFT code for the band gap and the permittivities, and pydefect 0.10.1 for the correction", "known_error": "Twelve levels of V to Ni in five semiconductors, none an oxide or halide, lay 0.2 eV too near the valence band on average and up to 0.75."}, "notes": ["Charges from +2 to −2 were calculated, in a supercell of 72 atoms whose images lie 11.0 Å apart. There, at one mean-value k-point, away from Γ, VASP relaxed 26 defect structures with PBEsol, and then, with r²SCAN+rVV10, the best at each charge that the defect held. A relaxation stops, often at its first step in the second functional, once it is predicted to gain under 4 meV more in the first or 8 meV in the second, and that gain is counted. One that runs out of steps may have up to 50 meV left. The size correction (after Kumagai and Oba) uses a static permittivity of 14.8 to 17.5 by axis.", "VASP then ran HSE06 on four of the defect's structures and on the perfect cell, with the atoms held. Those are the states that were stable in r²SCAN or might become so, with any other spin that lay lowest in PBEsol but that neither of the two could hold, and the hybrid hasn't tested any other charge. The valence-band top is the perfect cell's highest level, moved by r²SCAN's step from its k-point to the true top, and the gap of 1.3 eV is HSE06's by our DFT code.", "Where V has a partly filled d or f shell, its levels are less sure, since its structures and spins come from semilocal functionals, and a hybrid too can misplace such a shell.", "Only the nearest neighbours are listed, so longer bonds may be left out."], "caution": "The crystal's structure or ground state is in some doubt; see the notes after the results.", "structure": {"cell": {"a": 6.849, "b": 16.289, "c": 4.297}, "sites": [["Sr", "2a", 0, 0, 0], ["Sr", "4g", 0.2883, 0.1985, 0], ["In", "4g", 0.1341, 0.4146, 0], ["P", "4g", 0.2388, 0.5676, 0], ["P", "4g", 0.2453, 0.8339, 0]], "relaxed_in": "r²SCAN+rVV10", "starting_structure": "a calculated one from the Materials Project"}, "values": {"host_band_gap_eV": 1.33, "stable_charges": [1, 0, -1], "transition_levels": [{"charges": "+1/0", "above_valence_band_eV": 0.28, "below_conduction_band_eV": 1.05}, {"charges": "0/-1", "above_valence_band_eV": 1.17, "below_conduction_band_eV": 0.16}]}, "ground_state": {"method": "r²SCAN+rVV10", "program": "our DFT code", "energy_above_hull_meV_per_atom": 0, "magnetic_order": "none"}, "notes_on_the_results": {"notes": ["As the Fermi level rises through the gap, the defect's charge goes from +1 to 0, then −1. (+1/0) lies 0.28 eV above the valence-band top and 1.05 eV below the conduction-band bottom. (0/−1) lies 1.17 eV above the valence-band top and 0.16 eV below the conduction-band bottom.", "Counting from the valence-band top, the study from r²SCAN+rVV10's energies, in the same gap, has (+2/+1) at 0.17 eV; (+1/0) at 0.60 eV; (0/−1) at 1.32 eV.", "At a charge of +1, with one unpaired electron and 82% of the atoms' spin on one V, it has 4 P at 2.30 to 2.40 Å, where In had 4 P at 2.57 to 2.65 Å. At a charge of 0, with two unpaired electrons and 91% of the atoms' spin on one V, it has 4 P at 2.38 to 2.50 Å, where In had 4 P at 2.57 to 2.65 Å. At a charge of −1, with three unpaired electrons and 91% of the atoms' spin on one V, it has 4 P at 2.49 to 2.58 Å, where In had 4 P at 2.57 to 2.65 Å.", "The remaining notes are on the crystal's structure and ground state.", "Learned potentials relaxed some other structures of this formula and put them higher, and DFT didn't calculate them, so one may still be lower.", "At its size, the gap in r²SCAN+rVV10 is typically 20 to 40% too narrow, by our tests, and can be under half the real one."]}, "run_times": {"this_property": ["Our DFT code, r²SCAN single point, 2 runs (18 atoms): 14 s (24 k-points) and 25 s (84 k-points) on 4 vCPUs (AMD EPYC).", "Our DFT code, r²SCAN single point with band energies (18 atoms, 24 k-points, bands at 44 k-points): 10 s on 16 vCPUs (AMD EPYC).", "Our DFT code, r²SCAN single point with band energies (18 atoms, 24 k-points, bands at 4 k-points): 10 s on 4 vCPUs (AMD EPYC).", "Our DFT code, HSE06 single point (18 atoms, 30 k-points): 86 s on 32 vCPUs (AMD EPYC).", "Our DFT code, r²SCAN single point with band energies (18 atoms, 64 k-points, bands at 4 k-points): 21 s on 4 vCPUs (AMD EPYC).", "Our DFT code, r²SCAN DFPT Γ-point phonons, permittivity and Born charges with their ground state (18 atoms, 48 k-points, 234-point k-mesh for the density and further k-points of its own for the field's response): 3.0 min on 16 vCPUs (AMD EPYC).", "pydefect, finite-size charge corrections, 26 runs: 2 to 3 s each on 4 vCPUs, summing to 65 s.", "Its runs, timed or not, include those on the perfect crystal, and the semilocal search for the defect's structures."]}}